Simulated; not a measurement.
{"formula": "MgCrAs2O7", "space_group": "P2_1/c", "property": "magnetic ground state among collinear orders", "method": {"name": "r²SCAN+U (U = 1 eV on Cr)", "program": "dft", "known_error": "On oxides and halides with a U in our tests, it told rightly whether a magnet has a net moment or is an antiferromagnet in 158 of 184, missed measured ordered moments by 0.3 μB on average, and gave an order to 10 of 11 that really have none. Its competing phases and elements may have used any of our builds. Put on one zero, their energies agreed within 0.13 meV per atom in nine of ten, but about one magnetic run in fifty ended in another state."}, "notes": ["The moments are spins alone, and a site's is that within a sphere whose radius is about 0.4 of its atom's shortest bond.", "In our tests on oxides, the gap in r²SCAN with a U missed measured ones by 0.5 eV on average, and was about as often too wide as too narrow."], "caution": "Some of these results are doubtful; see the notes after them.", "values": {"magnetic_order": "antiferromagnetic", "kind_of_order_is_decided_in_this_method": false, "net_moment_μB_per_formula_unit": 0.0, "site_moments_μB": {"Cr": [3.08, -3.08]}, "list_of_orders": [{"order": "spins opposed in none of the Cr–Cr pairs at 4.14 Å, 1/3 at 5.15 Å and all at 5.80 Å", "energy_meV_per_magnetic_atom": -0.5}, {"order": "the ground state's order (spins opposed in none of the Cr–Cr pairs at 4.14 Å, 2/3 at 5.15 Å and all at 5.80 Å)", "energy_meV_per_magnetic_atom": -0.4}, {"order": "spins opposed in none of the Cr–Cr pairs at 4.14 Å, all at 5.15 Å and none at 5.80 Å", "energy_meV_per_magnetic_atom": -0.4}, {"order": "spins opposed in none of the Cr–Cr pairs at 4.14 Å, 2/3 at 5.15 Å and half at 5.80 Å", "energy_meV_per_magnetic_atom": -0.3}, {"order": "parallel spins", "energy_meV_per_magnetic_atom": 0}, {"order": "spins opposed in all of the Cr–Cr pairs at 4.14 Å, 1/3 at 5.15 Å and all at 5.80 Å", "energy_meV_per_magnetic_atom": 0.4}]}, "structure": {"cell": {"a": 7.219, "b": 8.569, "c": 9.592, "beta": 113.96}, "sites": [["Mg", "4e", 0.2341, 0.068, 0.1113], ["Cr", "4e", 0.2879, 0.0597, 0.6547], ["As", "4e", 0.0462, 0.7297, 0.7344], ["As", "4e", 0.4647, 0.7296, 0.0334], ["O", "4e", 0.0104, 0.5891, 0.6057], ["O", "4e", 0.1429, 0.2425, 0.7057], ["O", "4e", 0.1041, 0.5992, 0.1845], ["O", "4e", 0.2417, 0.653, 0.8961], ["O", "4e", 0.3698, 0.2414, 0.5491], ["O", "4e", 0.4282, 0.6002, 0.6], ["O", "4e", 0.4858, 0.0835, 0.3393]], "relaxed_in": "r²SCAN+U (U = 1 eV on Cr)", "starting_structure": "a calculated one from the Materials Project"}, "ground_state": {"method": "r²SCAN+U", "program": "dft", "energy_above_hull_meV_per_atom": 108}, "notes_on_the_results": {"notes": ["By their coarse meshes of k-points, the list's energies can be several meV off.", "The lowest orders that were compared lie within 1 meV per magnetic atom of each other, so in this method the crystal would order only below about 10 K, if at all, unless other pairs of spins couple more strongly.", "The crystal's relaxation moved far from the starting structure.", "The magnetic order is undecided, since the lowest states are too close to rank with confidence. One of them has a net moment of 4.0 μB per formula unit, and the values are for another. Spins are parallel out to 4.14 Å, and opposed in 2/3 of the Cr–Cr pairs at 5.15 Å and in all at 5.80 Å. The spins form alternating (101) layers, 2.2 Å apart.", "This is the lowest state found from 13 collinear starts. The list's distances and energies, per Cr, are from rougher runs with fewer k-points, on the structure relaxed from parallel spins. With the full k-points, and relaxed only where that promised a gain, this state lies 0.4 meV per Cr below parallel spins. Relaxing this order promised next to no gain, so its structure is the one to which the parallel start relaxed. The order that is lowest in the list has no final run to set against this one, so the pattern of the opposed spins is in doubt. The gap depends on the order: in r²SCAN+U and on the same k-points, another state, with a net moment of 4.0 μB per formula unit, has a gap that is 0.06 eV narrower. The list leaves out further states, from −0.3 up.", "The electrons with a U may settle in several states, and this is the lowest that a search found in this cell."]}}